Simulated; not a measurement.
{"step": "Ni(tmeda)Cl2* → Ni(CH3N(CH2)CH2CH2N(CH3)CH3)Cl2* + H*", "covered_by": "Si*, 4 in the cell, or 2.6 a nm²", "abbreviations": {"tmeda": "tetramethylethylenediamine, C6H16N2"}, "face": "NiSi(111)", "about": "Part of a network of reactions for the thermal atomic layer deposition of NiSi on itself. The slab was cut from the crystal at rev-vdW-DF2's lattice (a = 5.156, b = 3.364, c = 5.600 Å), and is 8.2 Å thick, with its lowest 57% of atoms held and Ni and Si outermost. In rev-vdW-DF2 it had the lowest surface energy, by only 1 to 3%, of 39 endings of 9 low-index faces that aren't polar, each in its smallest cell, at chemical potentials midway between those of the film's equilibria with its two neighbouring solids. In rev-vdW-DF2's tests of this slab with Cl, CO and an adatom, a finer k-mesh than the energies' moved an energy of adsorption by up to 0.01 eV (0.8%), a wider cell (where the site was the same) by 0.009 eV (0.7%), and more held layers by 0.03 eV (2.3%), where the percentages are of those energies' mean size.", "method": "Plane-wave PAW DFT in our DFT code. rev-vdW-DF2 made the structures and vibrations, from starts that learned potentials proposed, and r²SCAN+rVV10, optB88-vdW and RPBE are single points on those structures. optB88-vdW is close kin to rev-vdW-DF2, so their agreement shows little. RPBE has no dispersion, so it binds large fragments too weakly, to the slab and to each other. A star marks what is adsorbed. Energies are electronic, with no zero-point energy unless they say so. PET-MAD ran with D3 dispersion. The slab is Ni56Si64, with its lowest 68 atoms held, in a cell of 1.54 nm² by 27.5 Å, with a dipole correction. Its k-mesh is 2×2 shifted for structures and 3×3 shifted for energies, which are extrapolated from a Gaussian smearing of 0.2 eV. Each energy had a search for lower electronic states. rev-vdW-DF2's also tested for a magnet, and the other methods have spin only where it found one. In a bond or a structure the slab's atoms are marked (s) and the layer's (l), and z is from the slab's highest atom under the layer alone. Atoms count as bonded within 1.22 times the sum of their covalent radii plus 0.1 Å, and hollows of different stacking aren't told apart. Wavenumbers are with the slab held still, so by the reduced mass the stretch of a bond to one of its atoms is too low, by up to about half where that atom is much the lighter. The layer is held still too, so the stretch of a heavy atom's bond to one of its light atoms can be several times too low. The layer serves as the surface. Its atoms stay near their places in the lowest arrangement found in which all touch the slab, and none of the slab's moves by over about 1.8 Å. Each energy is taken against that layer alone. Whatever the equation names is added to the whole layer. Whether such a layer would form, or last at a process's temperature, isn't tested here. Each reactant and product is at its lowest found, in a cell of its own with the whole layer.", "the_layer_alone_in_rev-vdW-DF2": {"copies_by_their_bonds": {"Si to 2 Ni and 3 Si": 4}}, "search": "The learned potential PET-MAD began 18 scans and 40 guesses with the bonds half made, and refined the lowest. DFT tried 2 of its lowest paths, and a lower one may exist. Moves between sites are taken to be faster than the step.", "known_errors": ["Against 15 barriers of small molecules on Ru, Rh, Ir and NiAl, derived from measurements (three are those of functionals that match molecular beams, one of them RPBE), the mean absolute error was 0.41 eV (46% of the mean size) in rev-vdW-DF2, 0.50 (55%) in r²SCAN+rVV10, 0.35 (39%) in optB88-vdW and 0.16 (18%) in RPBE. On average rev-vdW-DF2 put the 7 from the gas 0.56 eV (77%) too low, the 5 splittings on the surface 0.29 eV (31%) too low and the 3 recombinations 0.28 eV (22%) too high. In rev-vdW-DF2, 29 differences between them of over 0.2 eV (0.87 on average) were 58% off, and 86% had the right sign. So rev-vdW-DF2 missed our pass mark (0.2 eV and 25%, with differences under 50% off and 85% right in sign). RPBE met it. Trends between faces are barely tested. No measured case had a halogen, a precursor or a large ligand, or was on Mo or a silicide.", "In all 26 whole reactions that were checked against tabulated enthalpies (of metal halides, carbonyls and RuO₄), all four methods put the way from the gaseous precursor to the film too far uphill, by a mean 1.6 to 1.9 eV a molecule (47% to 57% of the mean size). Their spread doesn't show this error, and how it's shared among the steps is unknown.", "That check is of clean faces. Among spectators only two values were checked, water's binding among O on Ru and CO's barrier to burning among O on Rh (with 0.44 of a layer, against the measured 0.5), and the mean absolute error was 0.18 eV (20% of the mean size) in rev-vdW-DF2, 0.33 (37%) in r²SCAN+rVV10, 0.18 (21%) in optB88-vdW and 0.27 (30%) in RPBE. These are too few for a pass.", "A lower arrangement may exist. A fragment that is no step's reactant has seldom had such a start.", "Of 161 random states and tops on covered faces, a search twice as long from another seed found one lower by over 0.1 eV for 29 (18%), by 1.12 eV at most, and only a higher one for 25. It found one for 1 of the 2 that had none.", "In 14 random cases with no spin in the narrower cells, VASP's r²SCAN+rVV10 gave the saddles' heights over their two ends within 0.008 eV of this program's on average (1.0% of their mean size), and 0.04 eV at worst."], "outcome": "The top is a saddle that was converged on DFT's forces, with a negative curvature along its mode. DFT relaxations from its two sides gave the structures before and after it. Those could stop at 0.05 eV/Å, so either may be a shelf and no true minimum.", "top_above_the_reactants_eV": {"covered": {"rev-vdW-DF2": 1.97, "r²SCAN+rVV10": 2.24, "optB88-vdW": 2.02, "RPBE": 1.91, "range": "0.33 eV, 16% of their mean size (0.27 eV without RPBE)"}, "clean": {"r²SCAN+rVV10": 1.73, "optB88-vdW": 1.75, "RPBE": 1.93}}, "top_above_the_free_molecule_eV": {"covered": {"rev-vdW-DF2": 0.07, "r²SCAN+rVV10": 0.7, "optB88-vdW": 0.0, "RPBE": 1.73, "range": "1.73 eV, 277% of their mean size (0.70 eV without RPBE)", "signs": "too near zero to tell"}, "clean": {"r²SCAN+rVV10": -0.45, "optB88-vdW": -0.61, "RPBE": 1.44}}, "rise_of_the_top_from_the_clean_face_eV": {"r²SCAN+rVV10": 1.14, "optB88-vdW": 0.61, "RPBE": 0.29, "signs": "agree"}, "rates": {"about": "By transition-state theory, at kT/h over the highest in free energy of the top and the two sides, with no tunnelling, diffusion or count of equivalent paths. Where two fragments meet, a constant is per site, and is to be multiplied by both coverages. The adsorbate's atoms vibrate harmonically on a rigid slab, with imaginary modes and those under 50 cm⁻¹ raised to that, which understates the entropy of what is loosely bound. They leave out the layer's own vibrations and the entropy of its arrangements. The products apart have no energy here, so no rise to them is counted.", "°C": [200, 300, 400], "forward": {"rev-vdW-DF2_zero_point_change_to_the_top_eV": -0.2, "rev-vdW-DF2_prefactor_over_the_top_at_300_°C_per_s": "3.2e+13", "log10_rate_constant_per_s": {"rev-vdW-DF2": [-5.4, -2.0, 0.4], "r²SCAN+rVV10": [-8.3, -4.4, -1.7], "optB88-vdW": [-6.0, -2.5, -0.1], "RPBE": [-4.8, -1.6, 0.8], "range": [3.5, 2.8, 2.5], "range_without_RPBE": [2.9, 2.4, 2.1]}}, "from_the_gas": {"about": "Of an ideal gas that is trapped at every collision, and then either leaves or takes this step, on 15 sites a nm².", "collisions_per_site_and_s_at_10_Pa": [5200.0, 4700.0, 4300.0], "log10_chance_per_collision": {"rev-vdW-DF2": [-2.9, -2.9, -2.9], "r²SCAN+rVV10": [-9.7, -8.5, -7.6], "optB88-vdW": [-2.2, -2.3, -2.4], "RPBE": [-20.6, -17.5, -15.3], "range": [18.4, 15.2, 12.9], "range_without_RPBE": [7.5, 6.2, 5.2]}}}, "in_rev-vdW-DF2": {"apart": {"Ni(tmeda)Cl2*": "Ni to 1 Si; Cl to 1 Si; Cl to 1 Ni"}, "along_the_path": {"before": {"eV_against_the_top_on_the_structures_mesh": -1.69, "parting_C7–H9_Å": 1.1, "bonded": "Ni to 1 Si; Cl to 1 Si"}, "top": {"eV_against_the_top_on_the_structures_mesh": 0.0, "parting_C7–H9_Å": 2.07, "bonded": "Ni to 1 Si; H to 1 Ni; Cl to 1 Si"}, "after": {"eV_against_the_top_on_the_structures_mesh": -0.2, "parting_C7–H9_Å": 3.06, "bonded": "Ni to 1 Si; H to 1 Ni and 1 Si; Cl to 1 Si"}}, "at_the_top": {"bonds_to_the_slab_Å": {"Ni1–Si(l)": [2.19], "H9–Ni(s)": [1.6], "Cl27–Si(s)": [2.34]}, "own_bonds_Å": {"C2–N6": 1.47, "N6–C7": 1.32, "N6–C11": 1.48, "C11–C14": 1.53, "Ni1–N17": 2.15, "C14–N17": 1.48, "N17–C18": 1.48, "N17–C22": 1.47, "Ni1–Cl26": 2.15, "Ni1–Cl27": 2.19}, "bader_charge_e": -0.52, "bader_charges_e": {"Ni1": 0.32, "C2": 0.31, "N6": -1.11, "C7": 0.51, "C11": 0.33, "C14": 0.3, "N17": -0.93, "C18": 0.29, "C22": 0.31, "Cl26": -0.56, "Cl27": -0.62}, "work_function_eV": {"the_layer_alone": 4.86, "with_it": 3.18}, "wavenumbers_cm-1": "514i 28 39 47 65 69 74 89 100 119 132 146 178 182 190 205 213 238 247 258 286 299 323 355 373 415 438 457 478 547 596 684 743 777 837 906 927 991 1007 1030 1062 1074 1088 1100 1148 1158 1221 1239 1280 1309 1344 1364 1369 1389 1393 1401 1411 1419 1423 1430 1437 1442 1447 1455 1461 1530 2846 2882 2887 2924 2946 2988 2996 3003 3007 3016 3020 3044 3050 3053 3172", "structure_Å": "Ni1 0.00 0.00 2.54; C2 -3.49 -0.09 3.20; H3 -2.74 -0.87 3.01; H4 -4.04 0.10 2.27; H5 -4.19 -0.44 3.98; N6 -2.84 1.15 3.64; C7 -3.01 2.26 2.94; H8 -2.61 3.20 3.33; H9 -1.89 2.72 1.25; H10 -3.75 2.26 2.15; C11 -2.27 1.15 5.00; H12 -2.60 2.08 5.49; H13 -2.75 0.32 5.53; C14 -0.75 1.10 5.19; H15 -0.29 1.98 4.73; H16 -0.59 1.17 6.29; N17 -0.03 -0.08 4.68; C18 1.39 0.03 5.08; H19 1.48 0.02 6.19; H20 1.95 -0.82 4.66; H21 1.81 0.96 4.68; C22 -0.58 -1.32 5.26; H23 -0.60 -1.27 6.36; H24 -1.60 -1.51 4.89; H25 0.04 -2.17 4.95; Cl26 0.68 2.04 2.50; Cl27 0.01 -2.17 2.22; Si(l) -0.65 0.33 0.47; Ni(s) -2.12 2.17 -0.24; Si(s) 0.27 -2.11 -0.10"}}, "notes": ["Each method takes the free molecule at its own lowest spin, with 0 unpaired electrons in rev-vdW-DF2, but 2 in r²SCAN+rVV10 and 2 in RPBE. On the surface they all began from rev-vdW-DF2's spin, so one that favours another may bind it too weakly, by up to several tenths of an eV.", "The two faces' tops are bound in unlike ways, so their difference includes a change of path."], "doubts": ["Some of these results are doubtful; see the notes after them."], "notes_on_the_results": {"doubts": ["In rev-vdW-DF2 1 of 4 starts of Ni(tmeda)Cl2* didn't stay as they were. The lowest of those became Ni(tmeda)* + 2 Cl*, 0.85 eV below the given state, which may be short-lived.", "On PET-MAD 17 of 112 starts of Ni(tmeda)Cl2* on the clean face broke up, so it may split as it lands. Its state is only the lowest that stayed whole."]}, "run_times": ["a search for a fragment's layers with the learned potential PET-MAD (148 atoms): 4,664 s on 16 vCPUs (AMD EPYC).", "anneals by molecular dynamics, and relaxations with a learned potential, and not DFT (124 atoms): 151 s on one shared H100.", "relaxations with a learned potential, and not DFT (124 atoms): 2 s on one shared H100.", "rev-vdW-DF2 relaxation of a slab in our DFT code, 2 runs (124 atoms): 128 to 141 s each on 16 vCPUs (AMD EPYC).", "rev-vdW-DF2 single point on a slab in our DFT code, with a search for lower electronic states, 4 runs (124 to 151 atoms): 51 to 1,011 s each on 16 vCPUs (AMD EPYC).", "a search for a fragment's poses with the learned potential PET-MAD (151 atoms): 4,118 s on 16 vCPUs (Intel Xeon).", "a search for a step's saddles with the learned potential PET-MAD (151 atoms): 3,150 s on 16 vCPUs (Intel Xeon).", "rev-vdW-DF2 search for a saddle and its ends in our DFT code, with the learned potential PET-MAD choosing the steps (151 atoms): 6,530 s on 16 vCPUs (AMD EPYC).", "r²SCAN+rVV10 single point on a slab in our DFT code, with a search for lower electronic states, 2 runs (124 to 151 atoms): 375 to 594 s each on 16 vCPUs (AMD EPYC, Intel Xeon).", "optB88-vdW single point on a slab in our DFT code, with a search for lower electronic states, 2 runs (124 to 151 atoms): 132 to 151 s each on 16 vCPUs (AMD EPYC, Intel Xeon).", "RPBE single point on a slab in our DFT code, with a search for lower electronic states, 2 runs (124 to 151 atoms): 109 to 110 s each on 16 vCPUs (AMD EPYC).", "rev-vdW-DF2 force constants of an adsorbate by finite differences in our DFT code, 5 runs (151 atoms): 913 to 3,950 s each on 16 vCPUs (AMD EPYC, Intel Xeon)."]}